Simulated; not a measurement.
{"formula": "BaAl4Se7", "space_group": "Pc", "property": "the gap in a hybrid whose share of exact exchange follows the crystal's screening", "method": {"name": "a dielectric-dependent hybrid, starting from the crystal as relaxed in r²SCAN+rVV10", "program": "dft", "run_in": "DD-r²SCANH with spin–orbit coupling", "in_general": "DD-r²SCANH is r²SCAN with a share 1/ε∞ of exact exchange at every range. Elements beyond Ni bring spin–orbit coupling, except beside some lanthanides. Zero-point motion, narrowing wide gaps by up to 1 eV, is omitted. Allowing for both, over 39 solids (Riemelmoser et al., 2026, Nat. Commun. 17, 8323) its mean error was 0.1 eV for gaps under 4.5 eV and 0.4 above. HSE06 rivals it only below 2 eV. The DFT code gives the permittivity and the levels, and our own scripts find the band edges among them.", "caveats": ["This hybrid has no fitted number, but its authors chose r²SCAN as its base by agreement with measured band gaps, and this crystal may have been among those compared."]}, "structure": {"cell": {"a": 7.652, "b": 6.523, "c": 14.704, "beta": 121.17}, "sites": [["Ba", "2a", 0, 0.1444, 0], ["Al", "2a", 0.0739, 0.3452, 0.3184], ["Al", "2a", 0.3296, 0.1345, 0.8209], ["Al", "2a", 0.559, 0.338, 0.3051], ["Al", "2a", 0.5652, 0.4882, 0.0445], ["Se", "2a", 0.0025, -0.0003, 0.2673], ["Se", "2a", 0.2393, 0.394, 0.5025], ["Se", "2a", 0.2402, 0.4791, 0.739], ["Se", "2a", 0.4703, 0.0125, 0.2253], ["Se", "2a", 0.5596, 0.1358, 0.0061], ["Se", "2a", 0.7481, 0.4745, 0.7401], ["Se", "2a", 0.7788, 0.3522, 0.4913]], "relaxed_in": "r²SCAN+rVV10", "starting_structure": "a measured one from the Crystallography Open Database"}, "values": {"band_gap_by_DD-r²SCANH_in_eV": 3.95, "excess_of_the_least_direct_gap_over_the_band_gap_by_DD-r²SCANH_in_eV": 0, "electronic_permittivity_by_r²SCAN": 5.33}, "notes_on_the_results": {"notes": ["The DFT code calculated the crystal as relaxed in r²SCAN+rVV10, with no atom moved, in the dielectric-dependent hybrid DD-r²SCANH, which here is r²SCAN with 18.8% exact exchange at every range.", "That share is the inverse of the electronic permittivity, which by perturbation theory in r²SCAN is 5.33, the mean of the principal values 5.25, 5.28 and 5.45.", "Band gap in DD-r²SCANH, with spin–orbit coupling: 3.95 eV, direct, at the zone-boundary point k = (0, 0.5, 0). Without the coupling the band gap is 3.97 eV. The change that the coupling makes was found on a coarser k-mesh. Here k is in the reciprocal axes of the conventional cell."]}, "run_times": {"this_calculation": ["r²SCAN DFPT permittivity and Born charges with their ground state (24 atoms, 24 k-points, further k-points of its own for the field's response): 69 s on 16 vCPUs (AMD EPYC).", "r²SCAN-based global hybrid single point with band energies (24 atoms, 18 k-points, bands at 7 k-points): 4.2 min on 32 vCPUs (Intel Xeon).", "r²SCAN-based global hybrid single point with band energies (24 atoms, 8 k-points, bands at 5 k-points): 2.9 min on 16 vCPUs (AMD EPYC).", "r²SCAN+SOC single point with band energies (24 atoms, 12 k-points, with a search for the band edges over many further k-points): 28 s on 16 vCPUs (AMD EPYC).", "r²SCAN-based global hybrid+SOC single point (24 atoms, 8 k-points): 8.8 min on 32 vCPUs (Intel Xeon).", "Together these used 8.1 vCPU-hours."]}}